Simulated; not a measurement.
{"formula": "Ca3Ni8Cu", "space_group": "R3m", "property": "relaxed structure and formation energy", "method": {"name": "r²SCAN", "program": "dft", "known_error": "On magnetic metals in our tests, it missed measured formation enthalpies by 0.08 eV per atom and volumes by 2% on average. Its competing phases and elements may have used any of our builds. Put on one zero, their energies agreed within 0.13 meV per atom in nine of ten, but about one magnetic run in fifty ended in another state."}, "notes": ["A learned potential took the relaxation's first steps, and DFT finished it. No distortion of lower symmetry was looked for, except any that an order of spins or orbitals brings, so the crystal may be unstable against one.", "The hull is built from a list of measured and predicted phases of these elements, in the same method. Most of those were relaxed by a learned potential and then loosely by DFT, which in a few left the potential's cell as it was.", "In our tests the cohesive energies of 22 transition metals missed by 0.4 eV per atom on average, and a compound carries its elements' errors in proportion.", "The states at the Fermi level are averaged over about 0.1 eV.", "A label such as Ca1 counts that element's sites, in the structure's order.", "The formation energy is relative to fcc Ca, ferromagnetic fcc Ni and fcc Cu."], "caution": "Some of these results are doubtful; see the notes after them.", "values": {"formation_energy_eV_per_atom": -0.05, "energy_above_hull_meV_per_atom": 67, "cohesive_energy_eV_per_atom": 4.0, "band_gap_eV": 0.0, "states_at_fermi_level_per_eV_per_atom": 0.67, "unenhanced_sommerfeld_coefficient_mJ_per_K2_per_mol_of_atoms": 1.58, "density_g_per_cm3": 6.42, "volume_Å3_per_atom": 14.09, "magnetic_order": "ferromagnetic", "kind_of_order_is_decided_in_this_method": false, "net_moment_μB_per_formula_unit": 2.53, "dimensions_of_bonding": 3, "is_polar": true, "nearest_neighbours_Å": {"Ni–Ni": 2.4, "Ni–Cu": 2.72, "Ca–Ni": 2.75}, "neighbours": {"Ca1": "12 Ni (3 at 2.75, 3 at 2.87 and 6 at 2.90 Å), 3 Cu at 2.95 Å and 1 Ca at 3.10 Å", "Ca2": "12 Ni (3 at 2.89, 6 at 2.92 and 3 at 2.96 Å) and 4 Ca (3 at 3.08 and 1 at 3.10 Å)", "Ca3": "12 Ni (6 at 2.83, 3 at 2.92 and 3 at 3.12 Å), 1 Cu at 2.96 Å and 3 Ca at 3.08 Å", "Ni1": "6 Ni (3 at 2.40 and 3 at 2.43 Å), 3 Cu at 2.87 Å and 3 Ca at 2.87 Å [icosahedron]", "Ni2": "6 Ni at 2.51 Å and 6 Ca (3 at 2.89 and 3 at 2.92 Å) [icosahedron]", "Ni3": "6 Ni at 2.40 to 2.51 Å, 4 Ca (1 at 2.75, 2 at 2.83 and 1 at 2.96 Å) and 2 Cu at 2.91 Å [icosahedron]", "Ni4": "6 Ni (3 at 2.43, 2 at 2.50 and 1 at 2.51 Å), 1 Cu at 2.72 Å and 5 Ca (2 at 2.90, 2 at 2.92 and 1 at 3.12 Å) [icosahedron]", "Cu": "12 Ni (3 at 2.72, 3 at 2.87 and 6 at 2.91 Å) and 4 Ca (3 at 2.95 and 1 at 2.96 Å)"}, "lowest_mixture_of_other_formulas": [{"formula": "CaNi3", "space_group": "R-3m", "share_of_atoms": 0.5, "formation_energy_eV_per_atom": -0.115, "structure_is_from": "the Materials Project"}, {"formula": "Ca3Ni7Cu2", "space_group": "R-3m", "share_of_atoms": 0.5, "formation_energy_eV_per_atom": -0.12, "structure_is_from": "OQMD"}], "energy_above_that_mixture_meV_per_atom": 67}, "structure": {"cell": {"a": 4.925, "c": 24.146}, "sites": [["Ca", "3a", 0, 0, 0], ["Ca", "3a", 0, 0, 0.1285], ["Ca", "3a", 0, 0, 0.5113], ["Ni", "3a", 0, 0, 0.316], ["Ni", "3a", 0, 0, 0.8167], ["Ni", "9b", 0.1661, 0.8339, 0.9025], ["Ni", "9b", 0.1692, 0.8308, 0.3969], ["Cu", "3a", 0, 0, 0.6337]], "relaxed_in": "r²SCAN", "before_relaxation": {"source": "a calculated one from the Alexandria database", "space_group": "R3m", "cell": {"a": 4.98, "c": 24.328}, "sites": [["Ca", "3a", 0, 0, 0], ["Ca", "3a", 0, 0, 0.1283], ["Ca", "3a", 0, 0, 0.511], ["Ni", "3a", 0, 0, 0.3161], ["Ni", "3a", 0, 0, 0.8165], ["Ni", "9b", 0.1662, 0.8338, 0.9022], ["Ni", "9b", 0.1686, 0.8314, 0.3972], ["Cu", "3a", 0, 0, 0.6336]]}}, "notes_on_the_results": {"notes": ["Another structure of this formula, one from OQMD in space group R-3m, lies 65 meV per atom below the crystal. That structure has a formation energy of −0.115 eV per atom and 14.4 Å³ per atom, and is listed with 12 atoms in its primitive cell. On its own mesh of k-points, that structure's gap is zero in r²SCAN.", "The magnetic order is undecided, since the lowest states are too close to rank with confidence. DFT often gives a metal weak moments that the real one lacks, so this one's may not be real."]}, "run_times": {"relaxation_and_ground_state": ["The learned potential PET-OMat, first guess at the structure, which DFT may not use (12 atoms): 7 s on 4 vCPUs (Intel Xeon).", "r²SCAN single point, 9 runs (12 atoms): from 19 s (196 k-points, light settings) to 67 s (196 k-points, spin-polarised, light settings) on 4 vCPUs (Intel Xeon), summing to 7.1 min.", "r²SCAN single point, 35 runs (spin-polarised): from 19 s to 60 s (both of those: 12 atoms, 196 k-points, light settings) on 16 vCPUs (Intel Xeon), summing to 21 min.", "r²SCAN relaxation (12 atoms, 256 k-points, spin-polarised, 5 steps): 47 s on 16 vCPUs (Intel Xeon).", "r²SCAN single point (12 atoms, 196 k-points, spin-polarised, light settings): 7.2 min on 4 vCPUs (Intel Xeon).", "r²SCAN single point, 8 runs (12 atoms, 196 k-points, spin-polarised, light settings): 2.3 to 8.6 min each on 16 vCPUs (Intel Xeon), summing to 39 min.", "r²SCAN single point with band energies (12 atoms, 512 k-points, bands at 150 k-points, spin-polarised): 80 s on 16 vCPUs (Intel Xeon).", "Together these used 17 vCPU-hours."]}}